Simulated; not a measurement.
{"formula": "Pt2Se3S", "space_group": "P-3m1", "property": "relaxed structure and formation energy", "method": {"name": "r²SCAN+rVV10", "program": "dft", "known_error": "On layered crystals in our tests, it missed measured formation enthalpies by 0.08 eV per atom and volumes by 1.9% on average. Its competing phases and elements may have used any of our builds. Put on one zero, their energies agreed within 0.13 meV per atom in nine of ten, but about one magnetic run in fifty ended in another state."}, "notes": ["A learned potential took the relaxation's first steps, and DFT finished it. No distortion of lower symmetry was looked for, except any that an order of spins or orbitals brings, so the crystal may be unstable against one.", "The values with spin–orbit coupling rest on a further run, with no atom moved. All the others leave it out.", "The hull is built from a list of measured and predicted phases of these elements, in the same method. Most of those were relaxed by a learned potential and then loosely by DFT, which in a few left the potential's cell as it was.", "In our tests the cohesive energies of 22 transition metals missed by 0.4 eV per atom on average, and a compound carries its elements' errors in proportion.", "A label such as Pt1 counts that element's sites, in the structure's order.", "The formation energy is relative to fcc Pt, trigonal Se and orthorhombic S₈.", "Our list of phases has no other structure of this formula, so none was compared."], "caution": "Some of these results are doubtful; see the notes after them.", "values": {"formation_energy_eV_per_atom": -0.439, "energy_above_hull_meV_per_atom": 4, "cohesive_energy_eV_per_atom": 4.34, "band_gap_eV": 0.07, "gap_is_direct": false, "least_direct_gap_eV": 0.5, "density_g_per_cm3": 8.82, "volume_Å3_per_atom": 20.68, "magnetic_order": "none", "formation_energy_with_spin_orbit_eV_per_atom": -0.433, "band_gap_with_spin_orbit_eV": 0.1, "least_direct_gap_with_spin_orbit_eV": 0.5, "dimensions_of_bonding": 2, "is_polar": false, "nearest_neighbours_Å": {"Pt–S": 2.4, "Pt–Se": 2.5}, "neighbours": {"Pt1": "6 Se at 2.50 Å [PtSe₆ octahedron, angles 86 to 94°]", "Pt2": "2 S at 2.40 Å and 4 Se at 2.51 Å [PtS₂Se₄ octahedron, angles 83 to 97°]", "Se": "3 Pt (1 at 2.50 and 2 at 2.51 Å)", "S": "3 Pt at 2.40 Å"}, "shortest_distances_of_other_pairs_Å": {"Pt–Pt": 3.68}, "lowest_mixture_of_other_formulas": [{"formula": "PtSe2", "space_group": "P-3m1", "share_of_atoms": 0.75, "formation_energy_eV_per_atom": -0.443, "structure_is_from": "the Materials Project"}, {"formula": "PtS2", "space_group": "P-3m1", "share_of_atoms": 0.25, "formation_energy_eV_per_atom": -0.444, "structure_is_from": "the Materials Project"}], "energy_above_that_mixture_meV_per_atom": 4}, "structure": {"cell": {"a": 7.353, "c": 5.3}, "sites": [["Pt", "1a", 0, 0, 0], ["Pt", "3e", 0.5, 0, 0], ["Se", "6i", 0.166, 0.834, 0.2529], ["S", "2d", "1/3", "2/3", 0.7886]], "relaxed_in": "r²SCAN+rVV10", "before_relaxation": {"source": "a calculated one from the Alexandria database", "space_group": "P-3m1", "cell": {"a": 7.422, "c": 5.918}, "sites": [["Pt", "1a", 0, 0, 0], ["Pt", "3e", 0.5, 0, 0], ["Se", "6i", 0.1657, 0.8343, 0.2277], ["S", "2d", "1/3", "2/3", 0.8122]]}}, "notes_on_the_results": {"notes": ["With a gap as narrow as this crystal's, r²SCAN+rVV10 can put the wrong valley lowest, as it does in Ge.", "Through its 6 Se, Pt1 shares edges with 6 Pt. Through its 4 Se and 2 S, Pt2 shares edges with 6 Pt.", "The strongest bonds, judged by their lengths, form layers, and the shortest contact between those is Se–Se at 3.37 Å.", "The relaxed crystal is itself among the listed phases, one from Alexandria.", "No moments survive from a start with parallel spins.", "The band gap is indirect, from Γ to a point near k = (0.43, 0, 0.31). The least direct gap lies at a point near k = (0, 0.36, 0.16). Here k is in the reciprocal axes of the conventional cell.", "In r²SCAN+rVV10, a gap as narrow as this crystal's is often half the real one, or less."]}, "run_times": {"relaxation_and_ground_state": ["The learned potential PET-MAD, first guess at the structure, which DFT may not use (12 atoms): 19 s on 4 vCPUs (AMD EPYC).", "r²SCAN+rVV10 single point, 5 runs (12 atoms): from 7 s (60 k-points, light settings) to 16 s (36 k-points, spin-polarised) on 4 vCPUs (AMD EPYC), summing to 56 s.", "r²SCAN+rVV10 relaxation, 2 runs (12 atoms): 9 s (175 k-points, 3 steps) and 15 s (96 k-points, 7 steps) on 16 vCPUs (AMD EPYC).", "r²SCAN+rVV10 single point with band energies, 2 runs (12 atoms, 150 k-points): 9 s (bands at 70 k-points) and 11 s (bands at 56 k-points) on 16 vCPUs (AMD EPYC).", "r²SCAN+rVV10 single point with band energies (12 atoms, 150 k-points, bands at 19 k-points): 21 s on 4 vCPUs (AMD EPYC).", "r²SCAN+rVV10+SOC single point with band energies (12 atoms, 60 k-points, bands at 12 k-points): 14 s on 16 vCPUs (AMD EPYC).", "Together these used 22 vCPU-minutes."]}}